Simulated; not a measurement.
{"formula": "Tl3OsF8", "space_group": "P6_3mc", "property": "magnetic ground state among collinear orders", "method": {"name": "r²SCAN", "program": "dft", "known_error": "On insulators without a U in our tests, it told rightly whether a magnet has a net moment or is an antiferromagnet in 124 of 135, missed measured ordered moments by 0.4 μB on average, and gave an order to 9 of 22 that really have none. Its competing phases and elements may have used any of our builds. Put on one zero, their energies agreed within 0.13 meV per atom in nine of ten, but about one magnetic run in fifty ended in another state."}, "notes": ["The moments are spins alone, and a site's is that within a sphere whose radius is about 0.4 of its atom's shortest bond. That holds only a third to three quarters of a 4d or 5d ion's spin.", "A label such as F3 counts that element's sites, in the structure's order.", "The values with spin–orbit coupling rest on a further run, with no atom moved and the spins started along c. All the others leave it out.", "With spin–orbit coupling a gap in r²SCAN is usually too narrow, so it needn't be nearer the real one than the gap without.", "The magnetic orders were compared without spin–orbit coupling, which is strong on Os, and can change which is lowest."], "caution": "Some of these results are doubtful; see the notes after them.", "values": {"magnetic_order": "antiferromagnetic", "kind_of_order_is_decided_in_this_method": true, "net_moment_μB_per_formula_unit": 0.0, "site_moments_μB": {"Os": [1.38, -1.38], "F3": [0.11, -0.11], "F4": [0.12, -0.12]}, "with_spin_orbit": {"sizes_of_spin_moments_μB": {"Os": 1.33}}, "without_it_on_the_same_k_points": {"sizes_of_spin_moments_μB": {"Os": 1.38}}, "list_of_orders": [{"order": "the ground state's order (spins opposed in half of the Os–Os pairs at 6.00 Å)", "energy_meV_per_magnetic_atom": -3.0}, {"order": "spins opposed in 2/3 of the Os–Os pairs at 6.00 Å", "energy_meV_per_magnetic_atom": -2.9}, {"order": "spins opposed in 1/3 of the Os–Os pairs at 6.00 Å", "energy_meV_per_magnetic_atom": -2.8}, {"order": "spins opposed in all of the Os–Os pairs at 6.00 Å", "energy_meV_per_magnetic_atom": -0.6}, {"order": "parallel spins", "energy_meV_per_magnetic_atom": 0}]}, "structure": {"cell": {"a": 8.192, "c": 7.37}, "sites": [["Tl", "6c", 0.1567, 0.8433, 0], ["Os", "2b", "1/3", "2/3", 0.4771], ["F", "2a", 0, 0, 0.2693], ["F", "2b", "1/3", "2/3", 0.9783], ["F", "6c", 0.2227, 0.7773, 0.6209], ["F", "6c", 0.4439, 0.5561, 0.3335]], "relaxed_in": "r²SCAN", "starting_structure": "a calculated one from the Alexandria database"}, "ground_state": {"method": "r²SCAN", "program": "dft", "energy_above_hull_meV_per_atom": 40}, "notes_on_the_results": {"notes": ["By their coarse meshes of k-points, the list's energies can be several meV off.", "Spins are opposed in half of the Os–Os pairs at 6.00 Å and in all at 7.37 Å.", "This is the lowest state found from six collinear starts. The list's distances and energies, per Os, are from rougher runs with fewer k-points, on the structure relaxed from parallel spins. With the full k-points, and relaxed only where that promised a gain, this state lies 3.0 meV per Os below parallel spins. Relaxing this order promised next to no gain, so its structure is the one to which the parallel start relaxed. The list leaves out the state without moments, which lies at +1429.", "The ground state's band edges weren't searched for again with spin–orbit coupling, so its gap with that may be too wide.", "Without a U, the gap in r²SCAN of a compound with moments on an open d shell can be several times too narrow."]}}